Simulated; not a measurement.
{"formula": "Ca2Ag2Ga", "space_group": "C2/m", "property": "optical response and colour of a metal", "method": {"name": "r²SCAN", "program": "dft", "known_error": "In our tests on 21 metals, its reflectance near 633 nm missed the measured one by 4 percentage points in the median, but by 19 to 28 in copper, TiN and AuAl₂, and in an earlier test by 38 in VN."}, "notes": ["The spectrum is that of independent particles, without local fields or spin–orbit coupling. The free electrons' damping isn't calculated, but taken as 0.1 eV. The transitions between bands are smeared by 0.1 eV, and their lifetimes, which would smooth peaks and dips, are left out.", "A reflectance is a flat surface's at normal incidence, and the colour is that of its mirror reflection in daylight. They and ε are means over polarisations. The film is free-standing and has that mean ε, and the sunlight is AM1.5G. The sphere is far smaller than the wavelength, and a value for a range is a mean over photon energy.", "r²SCAN puts the filled d bands of Ag too high, so any transitions from them begin too low, in a true metal by some tenths of an eV.", "The lowest plasmon is taken as the first energy at which ε₁ rises through zero with an ε₂ under 2, or under 5 if that zero is sharp. The strongest peak of energy loss can lie far higher. Over 8 eV ε₁ often grazes zero, so the plasmon can be many eV wide, and another zero could have counted. Its energy hasn't been tested against measurement."], "caution": "The crystal's structure or ground state is in some doubt; see the notes after the results.", "structure": {"cell": {"a": 10.887, "b": 4.542, "c": 11.052, "beta": 117.41}, "sites": [["Ca", "4i", 0.0112, 0, 0.3379], ["Ca", "4i", 0.1946, 0, 0.1142], ["Ag", "4i", 0.3508, 0, 0.4386], ["Ag", "4i", 0.4879, 0, 0.119], ["Ga", "4i", 0.2777, 0, 0.6493]], "relaxed_in": "r²SCAN", "starting_structure": "a calculated one from the Alexandria database"}, "values": {"unscreened_plasma_energy_of_free_electrons_eV": 3.48, "least_unscreened_plasma_energy_over_polarisations_eV": 2.61, "polarisation_of_plasmon_and_onset": "in the direction in which the crystal conducts best", "lowest_plasmon_eV": 10.6, "interband_onset_eV": null, "reflectance_percent": {"450 nm": 62, "550 nm": 66, "633 nm": 65, "650 nm": 65}, "permittivity_at_633_nm": {"ε1": -9.2, "ε2": 13}, "interband_ε2": {"0.5 eV": 93, "0.75 eV": 52, "1 eV": 33, "1.25 eV": 21, "1.5 eV": 17, "2 eV": 13, "3 eV": 5.1, "5 eV": 4.1}, "plasmonic_quality_−ε1/ε2_at_633_nm": 0.69, "colour_CIELAB": {"L*": 85, "a*": -1, "b*": 3, "C*": 3}, "sunlight_absorbed_by_an_opaque_piece_percent": 31, "daylight_through_a_10_nm_film_percent": 35, "width_of_hyperbolic_range_eV": 0.0, "absorption_of_a_small_sphere_in_water_um2_per_um3": {"400 to 700 nm": 30, "700 to 1350 nm": 5.2}, "mean_interband_ε2_from_800_to_2500_nm": 38}, "ground_state": {"method": "r²SCAN", "program": "dft", "energy_above_hull_meV_per_atom": 47, "magnetic_order": "none"}, "notes_on_the_results": {"notes": ["The free electrons' plasma energy is 3.48 eV (4.0 along b, 3.7 at 50° from c and 2.6 at 22° from a). The plasmon is given for light polarised in the direction in which the crystal conducts best. That polarisation's ε₁ first rises through zero at 3.94 eV, but with an ε₂ of 3.0 that is too damped to count as a plasmon. With such a loss a zero counts only if its width is under a fifth of its energy, and this one's width is 1.53 eV. The lowest zero that is sharp, or has little loss, is the plasmon at 10.60 eV.", "Up to 8 eV, the mean ε₂ of the transitions between bands has a local peak of 4.1 at 5.0 eV. For light polarised in the direction in which the crystal conducts best, the ε₂ of the transitions between bands is already over 1 at 0.3 eV, the lowest energy that is looked at, so no onset is given. A clear window, in which it stays under 1 just above the plasmon, is looked for only where the plasmon lies under 5 eV.", "At 633 nm, by axis, ε is −13 + 11i at 53° from c, −7.5 + 17i at 26° from a and −7.1 + 12i along b. Depending on the polarisation, the reflectance runs from 60 to 73%, a contrast of 13 points.", "Between 0.5 and 5 eV, a small sphere of it in water absorbs with its most prominent peak at 3.64 eV, where its cross-section for each volume is 107 μm² per μm³ and ε is −2.3 + 2.8i for the polarisation that absorbs most. The sphere's plasmon needs ε₁ near −3.5 and a small ε₂.", "From 3.94 eV to 4.55 eV, ε₁ is negative for one polarisation and positive for another, and that is the widest of several such stretches. But to count as hyperbolic it has to be larger in size than ε₂ in both, and no such range is 0.05 eV wide. Within that stretch it comes nearest at 4.33 eV, where ε is −0.58 + 3.0i perpendicular to the ab plane and 0.77 + 4.0i along b.", "The remaining notes are on the crystal's structure and ground state.", "Another structure of this formula, one built by analogy with a form of Ca₂Cu₂Ga, in space group Immm, lies 22 meV per atom below the crystal."]}, "run_times": {"this_property": ["r²SCAN single point with independent-particle optics (10 atoms, 288 k-points, 144-point k-mesh for the optics, 161 bands, k·p interpolation between the k-points): 53 s on 16 vCPUs (AMD EPYC)."]}}